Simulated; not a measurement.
{"formula": "TlNiO3", "space_group": "Pnma", "property": "magnetic ordering temperature, exchange couplings and magnons", "method": {"name": "r²SCAN linear response, with a classical Monte Carlo", "program": "The DFT code and UppASD 6.0.2"}, "notes": ["The spins are turned slightly, with all the electrons free to relax, and the energy is mapped on E = −Σ J e·e over pairs of unit vectors, so a positive J favours parallel spins.", "The response leaves out the U with which the crystal was relaxed.", "The Curie–Weiss temperature is much rougher than an ordering temperature, and can have the wrong sign where couplings compete.", "A coupling's neighbours are the number of such pairs that an atom of its first site has, on average.", "The values leave out spin–orbit coupling.", "The remaining notes are on the crystal's structure and ground state.", "The measured crystal that matches it was made under high pressure, and may be only metastable at normal pressure.", "r²SCAN+U can choose the wrong magnetic order, or give one to a crystal that really has none."], "caution": "Some of these results are doubtful; see the notes after them.", "values": {"curie_temperature_K": 391, "mean_field_temperature_K": 596, "curie_weiss_temperature_K": 596, "model_keeps_the_order": true, "magnon_bandwidth_meV": 730, "spin_wave_stiffness_meV_Å2": 541, "exchange_stiffness_pJ_per_m": 4.0, "mean_spins_with_what_they_induce_μB": {"Ni": 1.0}, "chief_couplings": [{"pair": "Ni–Ni", "distance_Å": 3.76, "neighbours": 4, "J_meV": 31.5}, {"pair": "Ni–Ni", "distance_Å": 3.81, "neighbours": 2, "J_meV": 27.8}, {"pair": "Ni–Ni", "distance_Å": 5.25, "neighbours": 2, "J_meV": -2.3}, {"pair": "Ni–Ni", "distance_Å": 5.35, "neighbours": 4, "J_meV": -2.3}, {"pair": "Ni–Ni", "distance_Å": 5.35, "neighbours": 4, "J_meV": -1.7}, {"pair": "Ni–Ni", "distance_Å": 5.37, "neighbours": 2, "J_meV": -1.4}, {"pair": "Ni–Ni", "distance_Å": 7.61, "neighbours": 2, "J_meV": -1.8}]}, "structure": {"cell": {"a": 5.373, "b": 7.611, "c": 5.25}, "sites": [["Tl", "4c", 0.0494, 0.25, 0.4844], ["Ni", "4a", 0, 0, 0], ["O", "4c", 0.457, 0.25, 0.6043], ["O", "8d", 0.2055, 0.5568, 0.7031]], "relaxed_in": "r²SCAN+U (U = 2.4 eV on Ni)", "starting_structure": "a measured one from the Crystallography Open Database"}, "ground_state": {"method": "r²SCAN+U", "program": "dft", "energy_above_hull_meV_per_atom": 54, "magnetic_order": "ferromagnetic"}, "notes_on_the_results": {"notes": ["An oxide or a halide without a gap is often a false metal, whose couplings can be far from the real crystal's.", "In this calculation it is a metal.", "All of one atom's couplings add up to: Ni +154 meV. The model fades them out between 12 and 24 Å, and each sum is of the faded ones, though the chief couplings are given whole.", "In the model this order is stable against every small turn, so no spiral, canting or other order lies lower.", "Moments this small change their size as they turn, which the model leaves out, so the temperatures may be wrong by a factor of two or more.", "The magnons are from linear spin-wave theory without anisotropy. Their stiffness is the geometric mean of three principal values that run from 420 to 690 meV Å². The higher magnons would be broadened by the electrons' spin flips. The model holds these small moments at a fixed size, so its magnons may be far off.", "The response is on a k-mesh of 500 points, with a smearing of 0.1 eV.", "A metal's distant couplings converge slowly. In our test on 142 metals of up to 16 atoms, by the force theorem, a k-mesh 1.5 times as fine, with the couplings faded out by 36 Å, changed the mean-field temperature by a median 1%. It changed those stiffnesses and magnon speeds that we would give as values by a median 3%, and one in ten by over 14%, and it reversed the order's stability against small turns in 9 of the metals.", "The remaining notes are on the crystal's structure and ground state.", "Another structure of this formula, a measured one (COD 4002507) in space group P2_1/c, lies 5 meV per atom below the crystal.", "The crystal comes out as a metal with its U, which suits insulators: a U favours moments, and an order of charges or orbitals that would open a gap can be missed."]}, "run_times": {"this_property": ["r²SCAN single point (20 atoms, 72 k-points, spin-polarised, light settings): 29 s on 4 vCPUs (AMD EPYC).", "r²SCAN single point with exchange couplings (20 atoms, 500 k-points, spin-polarised): 6.7 min on 16 vCPUs (Intel Xeon).", "UppASD, classical Heisenberg Monte Carlo temperature scan with the model's ground state and spin waves (4 spins and 2,120 couplings per cell, supercells of some thousands of spins): 5.8 min on 2 vCPUs (Intel Xeon).", "Together these used 2.0 vCPU-hours."]}}